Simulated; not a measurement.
{"formula": "Sr3Pa2MgP6", "space_group": "C2/m", "property": "refractive index and optical absorption", "method": {"name": "r²SCAN+rVV10 by independent particles, moved to HSE06's gap, without excitons, local fields, phonons or spin–orbit coupling", "program": "dft", "known_error": "In our tests on 54 crystals with direct gaps over 1.2 eV, it missed the refractive index measured below the gap by 3% on average, while Abbe numbers were about a quarter too high, and absorption near the edge was often only half the measured."}, "notes": ["If p, d or f levels of Pa form a band edge, spin–orbit coupling mixes them, which can brighten a weak or forbidden transition, though not one that parity forbids. r²SCAN+rVV10 misplaces the f levels of Pa, so the transitions from or to them are unreliable.", "The onsets share the error of HSE06's gap. In our three tests on gaps that end in an empty f level, HSE06 without spin–orbit coupling lay 0 to 1.1 eV above the measured optical gap.", "Coordinates of k are in the reciprocal axes of the conventional cell.", "The remaining notes are on the crystal's structure and ground state.", "Few compounds of Pa have been made, so a missing competing phase is likelier than usual.", "The gap in r²SCAN+rVV10 is typically 20 to 30% too narrow, by our tests."], "values": {"refractive_index_at_long_wavelengths": 3.26, "electronic_permittivity": 10.7, "refractive_index_at_589_nm": 4.09, "refractive_index_at_589_nm_by_polarisation": {"nearly perpendicular to the ab plane": 3.77, "along b": 4.25, "at 6° from a": 4.25}, "birefringence_at_long_wavelengths": 0.281, "birefringence_at_589_nm": 0.489, "abbe_number": null, "onset_of_direct_absorption_at_1_per_μm_eV": 1.64, "onset_above_band_gap_eV": 0.2, "onset_of_direct_absorption_at_10_per_μm_eV": 1.84, "direct_absorption_at_589_nm_per_μm": 34, "efficiency_of_an_ideal_solar_cell_0.5_μm_thick_by_direct_absorption_percent": 25.9}, "structure": {"cell": {"a": 7.113, "b": 12.317, "c": 7.289, "beta": 108.88}, "sites": [["Sr", "2a", 0, 0, 0], ["Sr", "4g", 0, 0.3368, 0], ["Pa", "4h", 0, 0.1674, 0.5], ["Mg", "2d", 0, 0.5, 0.5], ["P", "4i", 0.2285, 0, 0.7147], ["P", "8j", 0.2437, 0.3282, 0.7155]], "relaxed_in": "r²SCAN+rVV10", "starting_structure": "a calculated one from the Alexandria database"}, "ground_state": {"method": "r²SCAN+rVV10", "program": "dft", "energy_above_hull_meV_per_atom": 46, "magnetic_order": "none"}, "notes_on_the_results": {"notes": ["Every transition is moved up by 0.27 eV, which makes the least direct gap 1.50 eV, as in HSE06. The band gap in HSE06 is 1.44 eV, and without phonons nothing is absorbed between the two.", "The transition across r²SCAN+rVV10's least direct gap, at the zone-boundary point k = (0, 1, 0), is forbidden or nearly so: its Kane energy 2|p|²/m is under 0.01 eV. The first transition at that point whose mean Kane energy is 1 eV or more lies 0.19 eV higher.", "The polarisations' onsets lie close together: their spread, from where one reaches 1 per μm to where all do, is 0.03 eV.", "Up to 9 eV, the mean ε₂, smoothed by 0.1 eV, has peaks of 15 at 2.3 eV, 9.8 at 3.5 eV and 8.5 at 6.9 eV.", "Light of 589 nm lies above the direct gap, so the index there is the real part of a complex one, which we haven't tested and which can change fast with the wavelength. The mean index doesn't rise from 656 nm to 486, where it is 4.77 and 3.04, so it has no Abbe number.", "Sunlight (AM1.5G) offers 31.1 mA/cm² above the band gap of 1.44 eV, of which a film 500 nm thick on a mirror, with no reflection at its front, absorbs 24.7 by direct transitions. With only the radiative loss of a perfect absorber with that gap, a film's efficiency would be 25.9%."]}, "run_times": {"this_property": ["HSE06 single point with band energies (12 atoms, 63 k-points, bands at 8 k-points): 5.0 min on 16 vCPUs (Intel Xeon).", "r²SCAN+rVV10 single point with independent-particle optics (12 atoms, 63 k-points, 143 bands, k·p interpolation between the k-points): 2.1 min on 4 vCPUs (Intel Xeon).", "r²SCAN+rVV10 single point with independent-particle optics (12 atoms, 63 k-points, 1 k-point for the optics, 58 empty bands): 57 s on 4 vCPUs (Intel Xeon).", "Together these used 91 vCPU-minutes."]}}